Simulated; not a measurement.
{"material": "amorphous SiO₂/largely crystalline HfO₂ with an oxide layer of 75% Mg and 25% W", "family": "dipole layers between amorphous silica and largely crystalline hafnia", "design": {"dopant": "Mg", "codopant": "W", "share": 25}, "added_cations_1e14_per_cm2": {"Mg": 5.44, "W": 1.81}, "method": "Learned potentials made this structure. NEP89 quenched the two films, and PET-MAD relaxed them, and then, with every mass set to 25 u, melted the middle of the stack at 5000 K, held it at 3200 K for 4.5 ps, cooled it to 1400 K in 9 ps and then to 100 K, and relaxed it. r²SCAN at 500 eV (PAW, Γ point, dipole correction) then relaxed it for up to 12 steps, towards 0.12 eV/Å. Atoms tagged 0 stayed where the potentials put them, and those tagged 2 moved as one body. The undoped stacks' and crystalline oxides' values were calculated beforehand in the DFT code, with the same PAW files. A threshold shift is the vacuum step of a blank, which is the same stack with a layer of HfO₂, less this stack's.", "check_against_measurements": "This method missed its check: for six elements, differences between mean shifts were 0.32 V off, where 0.25 was allowed and predicting no change gives 0.44. That supports a large change's direction, and not its size. The other quantities are unchecked. No measured shift was compared for W.", "limits": "There is no silicon channel, gate metal or fixed charge, and the layer was put at the interface by hand. The potentials have no explicit long-range electrostatics. PET-MAD's energies favour large dipoles more than r²SCAN's do, so it probably exaggerates differences between layers. The slab's free faces can set its gap. The melt's height is fixed by an assumed volume for each oxide, which the added thickness mostly repeats.", "note": "This is one small glass. Its step scatters from glass to glass by 0.6 to 1.2 V, depending on the layer, so only the mean of many is a prediction. A state's shares are as the DFT code divides it among the atoms, and another division would give other shares.", "zero_of_the_shifts": "The blank only adds HfO₂ to HfO₂, which should shift nothing, yet its vacuum step lies 0.26 ± 0.05 V from that of the stack with no layer, for an unknown cause. So the zero of these shifts is unsure by about that much, and those from the blank were mostly more negative than the measured ones. This layer's mean shift is negative from the blank and positive from the stack with no layer, so the calculation doesn't show which way it moves a threshold.", "threshold_shift_of_all_cells_V": {"mean": -0.252, "standard_error": 0.067, "cells": 127, "mean_from_the_stack_with_no_layer": 0.016}, "r2SCAN": {"vacuum_step_hafnia_less_silica_eV": -1.214, "slab_gap_eV": 2.968, "highest_filled_state_shares": {"Si": 0.0, "O": 0.93, "Hf": 0.06, "Mg": 0.0, "W": 0.0}, "lowest_empty_state_shares": {"Si": 0.01, "O": 0.38, "Hf": 0.05, "Mg": 0.0, "W": 0.56}, "threshold_shift_V": -0.808, "largest_force_left_eV_per_angstrom": 0.107, "dopants": {"Mg": {"effective_coordination_number": 4.2, "oxygen_bond_angstrom": 2.002, "share_of_its_oxygens_on_Si": 0.5, "share_of_its_oxygens_on_Hf": 0.5}, "W": {"effective_coordination_number": 4.92, "oxygen_bond_angstrom": 1.879, "share_of_its_oxygens_on_Si": 0.2, "share_of_its_oxygens_on_Hf": 0.5}}, "Si_O_Si_bridges": 42, "oxygens_on_one_Si": 12, "O_O_bonds": 0}, "structure_from_the_learned_potentials": {"cell_angstrom": [10.5, 10.5, 29.0], "elements": "Si O Si O Si O Si Si O O O Si O Si O O O Si O O O O Si O Si O O O O Si O O O O O O Si Si Si Si Si O O O O O Si O O O O O O O O O Si O O O Si Si O O O Si O Si O O Si Si O O Hf Hf O O Hf O Hf O O O O Hf Hf O Hf O Hf O O Hf O O O O O Hf O Hf O O O O Hf O O O O Hf O O Hf O O Hf Hf O O Hf O Hf Hf O Hf O O O Hf O O O Hf O O O O O O Hf Hf O O Mg Mg O O Mg O W Mg O O O Mg W O O O O Mg O", "tags": "01010000111111011111110110011001001011101000011110000010000101001101001012122112212112211222111221112121111122121111221112221212122122122212122211111111111111111111", "positions_angstrom": [[3.743, 9.258, 7.371], [5.274, 2.35, 11.152], [0.996, 9.025, 6.53], [3.131, 1.152, 10.348], [5.669, 6.847, 7.538], [3.729, 0.395, 7.585], [1.188, 6.043, 6.21], [9.689, 3.949, 5.979], [7.579, 0.824, 15.698], [2.168, 7.032, 15.509], [9.35, 4.087, 12.269], [8.686, 1.295, 9.424], [1.011, 9.783, 10.594], [1.712, 4.246, 10.966], [6.398, 7.084, 8.963], [8.078, 6.687, 13.424], [7.919, 8.292, 15.32], [8.795, 7.463, 12.215], [0.45, 4.431, 9.927], [9.372, 8.99, 12.457], [6.848, 3.827, 12.49], [2.252, 4.667, 14.392], [3.985, 4.706, 6.332], [6.227, 1.729, 13.683], [2.645, 3.319, 13.662], [5.349, 4.508, 5.406], [6.988, 3.467, 7.24], [8.95, 10.497, 10.353], [1.54, 8.07, 12.822], [10.188, 5.199, 8.645], [9.614, 4.097, 7.606], [1.628, 3.075, 12.278], [8.946, 6.193, 8.929], [3.477, 3.138, 6.57], [1.957, 5.552, 11.854], [4.702, 2.614, 8.652], [5.595, 2.811, 12.651], [10.053, 10.067, 11.441], [4.021, 2.432, 10.106], [4.295, 1.884, 7.268], [8.058, 3.85, 11.351], [2.595, 9.152, 6.222], [4.532, 5.652, 7.582], [8.241, 4.316, 5.274], [0.747, 9.041, 8.141], [3.074, 3.78, 10.255], [1.379, 5.602, 15.365], [7.816, 7.565, 10.941], [1.211, 4.878, 16.784], [8.18, 1.117, 6.236], [0.695, 7.567, 5.863], [9.844, 1.242, 8.245], [0.072, 10.287, 6.042], [0.232, 5.026, 5.393], [1.491, 7.353, 10.192], [2.716, 5.594, 5.807], [6.854, 4.629, 6.088], [5.634, 1.477, 6.455], [7.288, 1.22, 8.646], [8.515, 2.555, 10.447], [9.772, 1.103, 6.594], [7.293, 2.146, 14.878], [5.046, 8.304, 7.035], [3.22, 8.6, 8.764], [7.399, 4.964, 10.386], [7.612, 6.45, 9.801], [6.85, 6.189, 6.598], [1.684, 8.729, 9.416], [0.929, 5.877, 7.822], [10.278, 2.436, 5.795], [1.18, 6.976, 11.756], [7.044, 1.832, 7.15], [6.577, 6.33, 18.194], [3.042, 3.074, 21.714], [1.913, 0.742, 16.07], [1.793, 6.566, 23.3], [5.896, 4.82, 23.724], [4.687, 3.833, 17.75], [3.161, 10.156, 19.348], [0.646, 4.816, 23.726], [1.794, 3.068, 23.3], [4.106, 1.343, 20.037], [8.291, 3.067, 21.714], [9.526, 1.243, 20.176], [7.657, 5.586, 15.656], [9.705, 8.316, 22.196], [7.043, 3.068, 23.3], [3.936, 7.02, 17.849], [3.498, 3.128, 19.325], [0.649, 8.316, 23.72], [4.456, 8.32, 22.196], [5.57, 10.07, 21.91], [5.509, 8.218, 16.052], [3.467, 8.361, 16.315], [9.626, 10.298, 18.115], [0.648, 1.318, 23.723], [8.29, 6.571, 21.713], [1.987, 4.431, 19.435], [5.297, 5.749, 15.798], [5.706, 8.249, 18.315], [3.089, 4.821, 23.672], [8.161, 6.706, 19.574], [0.319, 6.564, 21.91], [4.452, 9.75, 17.791], [2.306, 1.589, 18.046], [4.089, 8.32, 20.007], [8.096, 10.132, 19.569], [10.394, 5.867, 14.787], [0.321, 3.068, 21.91], [3.04, 10.067, 21.712], [2.669, 9.728, 15.013], [9.706, 4.816, 22.197], [4.393, 4.827, 20.089], [1.229, 9.963, 19.582], [8.772, 9.908, 16.289], [1.316, 6.871, 19.035], [8.34, 1.322, 23.672], [1.792, 10.066, 23.297], [0.365, 8.535, 18.35], [0.069, 0.502, 15.702], [6.881, 8.337, 19.969], [9.706, 1.319, 22.196], [5.898, 1.318, 23.725], [7.042, 6.569, 23.299], [8.386, 2.866, 19.576], [3.09, 8.318, 23.67], [3.161, 6.407, 19.583], [3.09, 1.32, 23.665], [9.461, 8.303, 19.973], [8.337, 4.819, 23.668], [4.456, 4.819, 22.197], [9.247, 4.911, 20.064], [8.341, 8.319, 23.672], [8.29, 10.07, 21.714], [0.278, 4.912, 18.504], [5.57, 3.069, 21.911], [3.041, 6.569, 21.713], [5.899, 8.321, 23.723], [7.412, 9.294, 17.759], [0.317, 10.067, 21.91], [10.067, 3.019, 18.411], [4.458, 1.318, 22.194], [7.044, 10.068, 23.301], [5.569, 6.57, 21.909], [7.437, 3.987, 18.147], [1.894, 0.832, 11.648], [10.074, 2.471, 13.134], [7.128, 1.34, 19.352], [5.563, 7.243, 13.504], [9.204, 6.82, 16.051], [0.078, 0.794, 12.347], [6.507, 7.075, 14.914], [8.763, 4.877, 14.026], [10.092, 6.622, 11.776], [6.421, 3.219, 15.792], [4.196, 3.387, 13.245], [0.422, 1.217, 18.822], [6.151, 4.589, 16.987], [8.671, 2.864, 14.451], [10.328, 8.426, 16.297], [2.262, 2.048, 14.563], [9.469, 6.537, 18.003], [1.053, 8.494, 14.604], [2.07, 9.348, 17.443]]}, "structure_after_r2SCAN": {"cell_angstrom": [10.5, 10.5, 29.0], "elements": "Si O Si O Si O Si Si O O O Si O Si O O O Si O O O O Si O Si O O O O Si O O O O O O Si Si Si Si Si O O O O O Si O O O O O O O O O Si O O O Si Si O O O Si O Si O O Si Si O O Hf Hf O O Hf O Hf O O O O Hf Hf O Hf O Hf O O Hf O O O O O Hf O Hf O O O O Hf O O O O Hf O O Hf O O Hf Hf O O Hf O Hf Hf O Hf O O O Hf O O O Hf O O O O O O Hf Hf O O Mg Mg O O Mg O W Mg O O O Mg W O O O O Mg O", "tags": "01010000111111011111110110011001001011101000011110000010000101001101001012122112212112211222111221112121111122121111221112221212122122122212122211111111111111111111", "positions_angstrom": [[3.743, 9.258, 7.371], [5.347, 2.296, 11.128], [0.996, 9.025, 6.53], [3.139, 1.153, 10.437], [5.669, 6.847, 7.538], [3.729, 0.395, 7.585], [1.188, 6.043, 6.21], [9.689, 3.949, 5.979], [7.839, 0.729, 15.574], [2.389, 6.885, 15.494], [9.368, 4.178, 12.175], [8.69, 1.282, 9.421], [1.033, 9.732, 10.587], [1.75, 4.249, 10.971], [6.398, 7.084, 8.963], [8.159, 6.66, 13.437], [8.121, 8.193, 15.394], [8.829, 7.455, 12.208], [0.495, 4.436, 9.916], [9.362, 8.992, 12.423], [6.877, 3.831, 12.463], [2.327, 4.449, 14.47], [3.985, 4.706, 6.332], [6.342, 1.714, 13.671], [2.718, 3.178, 13.616], [5.349, 4.508, 5.406], [6.988, 3.467, 7.24], [8.972, 10.481, 10.336], [1.608, 8.102, 12.794], [10.188, 5.199, 8.645], [9.614, 4.097, 7.606], [1.629, 3.082, 12.275], [8.946, 6.193, 8.929], [3.477, 3.138, 6.57], [1.986, 5.549, 11.883], [4.702, 2.614, 8.652], [5.67, 2.766, 12.628], [10.08, 10.053, 11.419], [4.05, 2.409, 10.13], [4.295, 1.884, 7.268], [8.056, 3.86, 11.309], [2.595, 9.152, 6.222], [4.532, 5.652, 7.582], [8.241, 4.316, 5.274], [0.747, 9.041, 8.141], [3.122, 3.772, 10.288], [1.512, 5.513, 15.348], [7.802, 7.487, 10.971], [1.224, 4.849, 16.775], [8.18, 1.117, 6.236], [0.695, 7.567, 5.863], [9.844, 1.242, 8.245], [0.072, 10.287, 6.042], [0.232, 5.026, 5.393], [1.547, 7.316, 10.173], [2.716, 5.594, 5.807], [6.854, 4.629, 6.088], [5.634, 1.477, 6.455], [7.288, 1.22, 8.646], [8.55, 2.525, 10.472], [9.772, 1.103, 6.594], [7.486, 2.082, 14.819], [5.046, 8.304, 7.035], [3.22, 8.6, 8.764], [7.358, 4.908, 10.299], [7.598, 6.419, 9.791], [6.85, 6.189, 6.598], [1.691, 8.701, 9.406], [0.929, 5.877, 7.822], [10.278, 2.436, 5.795], [1.234, 6.983, 11.746], [7.044, 1.832, 7.15], [6.805, 6.238, 18.197], [3.256, 2.987, 21.768], [2.163, 0.629, 16.074], [2.007, 6.479, 23.354], [6.11, 4.734, 23.778], [4.971, 3.748, 17.793], [3.382, 10.077, 19.38], [0.86, 4.73, 23.781], [2.008, 2.982, 23.354], [4.321, 1.258, 20.086], [8.505, 2.981, 21.769], [9.759, 1.153, 20.22], [7.895, 5.501, 15.676], [9.919, 8.229, 22.25], [7.257, 2.982, 23.355], [4.134, 6.911, 17.897], [3.766, 3.044, 19.35], [0.863, 8.23, 23.775], [4.67, 8.234, 22.25], [5.784, 9.983, 21.965], [5.727, 8.126, 16.132], [3.68, 8.22, 16.344], [9.822, 10.187, 18.172], [0.862, 1.232, 23.777], [8.504, 6.485, 21.768], [2.258, 4.353, 19.38], [5.528, 5.652, 15.812], [5.914, 8.165, 18.352], [3.303, 4.735, 23.726], [8.381, 6.634, 19.635], [0.533, 6.478, 21.965], [4.659, 9.652, 17.822], [2.559, 1.471, 18.042], [4.311, 8.232, 20.049], [8.312, 10.058, 19.625], [10.575, 5.888, 14.709], [0.535, 2.982, 21.964], [3.254, 9.981, 21.767], [2.862, 9.57, 15.044], [9.92, 4.73, 22.251], [4.625, 4.738, 20.144], [1.45, 9.895, 19.61], [8.962, 9.827, 16.333], [1.518, 6.784, 19.114], [8.554, 1.235, 23.726], [2.006, 9.98, 23.352], [0.584, 8.455, 18.394], [0.314, 0.427, 15.856], [7.101, 8.241, 20.001], [9.92, 1.232, 22.251], [6.112, 1.232, 23.78], [7.256, 6.483, 23.353], [8.633, 2.784, 19.632], [3.304, 8.232, 23.725], [3.372, 6.314, 19.633], [3.304, 1.234, 23.72], [9.68, 8.219, 20.037], [8.551, 4.733, 23.723], [4.67, 4.733, 22.251], [9.471, 4.834, 20.121], [8.555, 8.232, 23.726], [8.504, 9.983, 21.769], [0.487, 4.849, 18.571], [5.784, 2.982, 21.966], [3.255, 6.482, 21.768], [6.113, 8.235, 23.777], [7.59, 9.273, 17.804], [0.531, 9.981, 21.965], [10.318, 2.94, 18.488], [4.672, 1.232, 22.249], [7.258, 9.982, 23.356], [5.783, 6.484, 21.963], [7.724, 3.916, 18.169], [2.037, 0.613, 11.817], [10.139, 2.512, 12.898], [7.366, 1.275, 19.396], [5.678, 7.265, 13.604], [9.416, 6.729, 16.12], [0.147, 0.754, 12.326], [6.691, 6.998, 14.952], [8.925, 4.872, 14.004], [10.143, 6.66, 11.745], [6.683, 3.123, 15.831], [4.261, 3.338, 13.194], [0.638, 1.121, 18.812], [6.427, 4.511, 17.023], [8.827, 2.827, 14.32], [10.528, 8.341, 16.341], [2.444, 1.792, 14.381], [9.67, 6.475, 18.066], [1.246, 8.342, 14.65], [2.294, 9.207, 17.479]]}, "run_times": ["melt and quench of 2 cells with the learned potential PET-MAD, 64 runs (164 atoms): 1,999 to 5,488 s each on 4 vCPUs (AMD EPYC, Intel Xeon).", "r²SCAN relaxation, 128 runs (164 atoms): 104 to 896 s each on 16 vCPUs (AMD EPYC, Intel Xeon).", "HSE06 single point, 4 runs (164 atoms): 408 to 715 s each on 16 vCPUs (AMD EPYC, Intel Xeon)."]}